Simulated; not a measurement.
{"formula": "MnGa2AsO8", "space_group": "Cmmm", "property": "band gap", "method": {"name": "HSE06, without phonons or spin–orbit coupling", "program": "The DFT code, with its own PAW data", "known_error": "In our tests on 44 magnetic insulators of 3d metals, HSE06 missed the measured gap, mostly an edge of absorption, by 0.7 eV on average, and was usually too wide."}, "notes": ["HSE06 can hold up moments and open a false gap in a compound that is really a metal, as many with one d electron or a mixed valence are.", "The remaining notes are on the crystal's structure and ground state.", "r²SCAN+U can choose the wrong magnetic order, or give one to a crystal that really has none."], "caution": "Some of these results are doubtful; see the notes after them.", "values": {"band_gap_eV": 0.1, "gap_type": "between opposite spins", "least_direct_gap_eV": null, "sizes_of_the_largest_moments_within_atomic_spheres_μB": {"Mn": 2.71, "O": 0.56}}, "structure": {"cell": {"a": 6.196, "b": 6.443, "c": 5.8}, "sites": [["Mn", "2a", 0, 0, 0], ["Ga", "4l", 0, 0.5, 0.2511], ["As", "2d", 0, 0, 0.5], ["O", "4g", 0.2987, 0, 0], ["O", "4h", 0.2936, 0, 0.5], ["O", "8n", 0, 0.1857, 0.2581]], "relaxed_in": "r²SCAN+U (U = 1.7 eV on Mn)", "starting_structure": "a calculated one from the Alexandria database"}, "ground_state": {"method": "r²SCAN+U", "program": "dft", "energy_above_hull_meV_per_atom": 93, "band_gap_eV": 0.0, "magnetic_order": "ferromagnetic"}, "notes_on_the_results": {"notes": ["The valence top is in the minority spin, and the conduction bottom in the other.", "By itself the majority spin has a gap of 0.17 eV, and the minority spin one of 3.04.", "The band edges were sought over the whole zone, but the least direct gap wasn't.", "HSE06's state is the lowest that the DFT code found in a search among other orbitals, spin states and valences, in the ground state's cell and magnetic order.", "It lies 1.6 meV per atom below the state that HSE06 reaches without a search, which has no gap.", "So the result hangs on a very small difference in energy.", "Atoms of O whose moments are alike in size in r²SCAN+U, at about 0.15 μB, have from 0.11 to 0.57 μB in it.", "Its electrons have less symmetry than the structure, which wasn't relaxed in that state.", "A distortion would probably widen the gap.", "The search can miss a lower state, and doesn't try orders of the charges or orbitals that need a larger cell.", "The gap is from a k-mesh of 180 points, and changes by under 1% on one of 448.", "HSE06's run for the gap ends with other moments than the ground state's: the net moment per formula unit goes from 2.34 to 2.00 μB and some moments are opposed to the others.", "The remaining notes are on the crystal's structure and ground state.", "The ground state's Fermi level lies about 0.6 eV below a gap of about 1.5 eV, with 1 hole between them for every 12 atoms.", "The crystal comes out as a metal with its U, which suits insulators: a U favours moments, and an order of charges or orbitals that would open a gap can be missed."]}, "run_times": {"this_property": ["HSE06 single point (12 atoms, 180 k-points, spin-polarised): 86 s on 16 vCPUs (Intel Xeon).", "HSE06 search for a lower state of the electrons (12 atoms, 180 k-points, spin-polarised): 11 min on 16 vCPUs (Intel Xeon).", "HSE06 single point with a search for the band edges (12 atoms, 180 k-points, spin-polarised): 3.2 min on 16 vCPUs (Intel Xeon).", "HSE06 single point with a search for the band edges, on a denser k-mesh (12 atoms, 448 k-points, spin-polarised): 11 min on 16 vCPUs (Intel Xeon).", "Together these used 7.1 vCPU-hours."]}}